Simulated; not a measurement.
{"formula": "AgRhS2", "space_group": "P6_3/mmc", "property": "relaxed structure and formation energy", "method": {"name": "r²SCAN", "program": "dft", "known_error": "On compounds other than oxides and halides in our tests, it missed measured formation enthalpies by 0.06 eV per atom and volumes by 1.6% on average. Its competing phases and elements may have used any of our builds. Put on one zero, their energies agreed within 0.13 meV per atom in nine of ten, but about one magnetic run in fifty ended in another state."}, "notes": ["A learned potential took the relaxation's first steps, and DFT finished it. No distortion of lower symmetry was looked for, except any that an order of spins or orbitals brings, so the crystal may be unstable against one.", "The hull is built from a list of measured and predicted phases of these elements, in the same method. Most of those were relaxed by a learned potential and then loosely by DFT, which in a few left the potential's cell as it was.", "In our tests the cohesive energies of 22 transition metals missed by 0.4 eV per atom on average, and a compound carries its elements' errors in proportion.", "The formation energy is relative to fcc Ag, fcc Rh and orthorhombic S₈.", "r²SCAN puts Cu's and Ag's filled d levels too high, so such a compound's gap is typically 0.6 to 1.1 eV too narrow, and can close."], "caution": "Some of these results are doubtful; see the notes after them.", "structure": {"cell": {"a": 3.533, "c": 14.299}, "sites": [["Ag", "2c", "1/3", "2/3", 0.25], ["Rh", "2a", 0, 0, 0], ["S", "4f", "1/3", "2/3", 0.084]], "relaxed_in": "r²SCAN", "before_relaxation": {"source": "a calculated one from the Alexandria database", "space_group": "P6_3/mmc", "cell": {"a": 3.57, "c": 14.336}, "sites": [["Ag", "2c", "1/3", "2/3", 0.25], ["Rh", "2a", 0, 0, 0], ["S", "4f", "1/3", "2/3", 0.083]]}}, "values": {"formation_energy_eV_per_atom": -0.465, "energy_above_hull_meV_per_atom": 0, "cohesive_energy_eV_per_atom": 4.02, "band_gap_eV": 0.9, "gap_is_direct": false, "least_direct_gap_eV": 1.16, "density_g_per_cm3": 5.91, "volume_Å3_per_atom": 19.32, "magnetic_order": "none", "dimensions_of_bonding": 3, "is_polar": false, "nearest_neighbours_Å": {"Ag–S": 2.37, "Rh–S": 2.37}, "neighbours": {"Ag": "2 S at 2.37 Å (180° apart)", "Rh": "6 S at 2.37 Å [RhS₆ octahedron, angles 83 to 97°]", "S": "3 Rh at 2.37 Å and 1 Ag at 2.37 Å"}, "shortest_distances_of_other_pairs_Å": {"Ag–Ag": 3.53, "Rh–Rh": 3.53}, "lowest_mixture_of_other_formulas": [{"formula": "Rh2S3", "space_group": "Pbcn", "share_of_atoms": 0.625, "formation_energy_eV_per_atom": -0.626, "structure_is_from": "the Materials Project"}, {"formula": "Ag2S", "space_group": "Cmcm", "share_of_atoms": 0.375, "formation_energy_eV_per_atom": -0.125, "structure_is_from": "the Materials Project"}], "energy_above_that_mixture_meV_per_atom": -27}, "notes_on_the_results": {"notes": ["Through its 6 S, Rh shares edges with 6 Rh. That count leaves out Ag.", "Another structure of this formula, one from OQMD in space group P2_1/m, lies 1 meV per atom below the crystal, which counts as a tie, and has nearly the same volume.", "No moments survive from a start with parallel spins.", "The band gap is indirect, from a point near k = (0.16, 0, 0) to a point near k = (0.3, 0, 0). The least direct gap lies at a point near k = (0.27, 0.02, 0). Here k is in the reciprocal axes of the conventional cell."]}, "run_times": {"relaxation_and_ground_state": ["The learned potential PET-MAD, first guess at the structure, which DFT may not use (8 atoms): 13 s on 4 vCPUs (AMD EPYC).", "r²SCAN single point, 2 runs (8 atoms): 4 s (98 k-points, spin-polarised) and 7 s (363 k-points) on 4 vCPUs (AMD EPYC).", "r²SCAN relaxation (8 atoms, 128 k-points, 5 steps): 6 s on 4 vCPUs (AMD EPYC).", "r²SCAN single point with band energies, 3 runs (8 atoms, 243 k-points): from 8 s (bands at 30 k-points) to 11 s (bands at 92 k-points) on 4 vCPUs (AMD EPYC), summing to 29 s.", "Together these used 3.9 vCPU-minutes."]}}